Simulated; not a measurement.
{"formula": "Rh3PdSn4", "space_group": "Pm", "property": "relaxed structure and formation energy", "method": {"name": "r²SCAN", "program": "dft", "known_error": "On alloys and other crystals with few anions or none in our tests, it missed measured formation enthalpies by 0.05 eV per atom and volumes by 1.5% on average. Its competing phases and elements may have used any of our builds. Put on one zero, their energies agreed within 0.13 meV per atom in nine of ten, but about one magnetic run in fifty ended in another state."}, "notes": ["A learned potential took the relaxation's first steps, and DFT finished it. No distortion of lower symmetry was looked for, except any that an order of spins or orbitals brings, so the crystal may be unstable against one.", "The values with spin–orbit coupling rest on a further run, with no atom moved. All the others leave it out.", "The hull is built from a list of measured and predicted phases of these elements, in the same method. Most of those were relaxed by a learned potential and then loosely by DFT, which in a few left the potential's cell as it was.", "In our tests the cohesive energies of 22 transition metals missed by 0.4 eV per atom on average, and a compound carries its elements' errors in proportion.", "The states at the Fermi level are averaged over about 0.1 eV.", "A label such as Rh1 counts that element's sites, in the structure's order.", "The formation energy is relative to fcc Rh, fcc Pd (ferromagnetic in r²SCAN, unlike the real metal; the moments lower that metal by about 10 meV per Pd atom) and grey Sn.", "Our list of phases has no other structure of this formula, so none was compared.", "r²SCAN puts grey tin, the reference for Sn, about 0.1 eV per atom too far below white tin, the metal (against the real difference in Mehl et al., arXiv:2010.07168). So a metal's formation energy can be about 0.1 eV too high for each Sn atom, as our fit to measured intermetallics also finds, with a wide scatter. That changes its energy above the hull only where elemental Sn is a competing phase."], "structure": {"cell": {"a": 5.827, "b": 3.938, "c": 6.581, "beta": 90.11}, "sites": [["Rh", "1a", 0, 0, 0], ["Rh", "1a", 0.4997, 0, 0.0739], ["Rh", "1b", 0.016, 0.5, 0.5802], ["Pd", "1b", 0.5184, 0.5, 0.4987], ["Sn", "1a", 0.2985, 0, 0.7033], ["Sn", "1a", 0.8129, 0, 0.373], ["Sn", "1b", 0.2104, 0.5, 0.1975], ["Sn", "1b", 0.7168, 0.5, 0.8835]], "relaxed_in": "r²SCAN", "before_relaxation": {"source": "a guess, made by putting other elements into another crystal's structure, and relaxing or resizing it with learned potentials", "space_group": "Pm", "cell": {"a": 5.828, "b": 3.928, "c": 6.561, "beta": 90.15}, "sites": [["Rh", "1a", 0, 0, 0], ["Rh", "1a", 0.5, 0, 0.084], ["Rh", "1b", 0.0159, 0.5, 0.5896], ["Pd", "1b", 0.518, 0.5, 0.4974], ["Sn", "1a", 0.3031, 0, 0.7077], ["Sn", "1a", 0.8169, 0, 0.3774], ["Sn", "1b", 0.2063, 0.5, 0.2021], ["Sn", "1b", 0.7125, 0.5, 0.8875]]}}, "values": {"formation_energy_eV_per_atom": -0.501, "energy_above_hull_meV_per_atom": 0, "cohesive_energy_eV_per_atom": 4.68, "band_gap_eV": 0.0, "states_at_fermi_level_per_eV_per_atom": 0.41, "unenhanced_sommerfeld_coefficient_mJ_per_K2_per_mol_of_atoms": 0.97, "density_g_per_cm3": 9.79, "volume_Å3_per_atom": 18.88, "magnetic_order": "none", "formation_energy_with_spin_orbit_eV_per_atom": -0.496, "band_gap_with_spin_orbit_eV": 0.0, "states_at_fermi_level_with_spin_orbit_per_eV_per_atom": 0.42, "dimensions_of_bonding": 3, "is_polar": true, "nearest_neighbours_Å": {"Rh–Sn": 2.62, "Pd–Sn": 2.67}, "neighbours": {"Rh1": "6 Sn at 2.62 to 2.69 Å and 2 Rh at 2.95 and 2.96 Å", "Rh2": "6 Sn at 2.66 to 2.72 Å and 2 Rh at 2.95 and 2.96 Å", "Rh3": "6 Sn at 2.65 to 2.76 Å and 2 Pd at 2.95 and 2.98 Å", "Pd": "6 Sn at 2.67 to 2.78 Å and 2 Rh at 2.95 and 2.98 Å", "Sn1 and Sn2": "4 Rh at 2.62 to 2.70 Å, 2 Pd at 2.71 to 2.74 Å and 2 Sn at 3.25 to 3.35 Å", "Sn3": "5 Rh (2 at 2.66, 2 at 2.72 and 1 at 2.76 Å), 1 Pd at 2.67 Å and 2 Sn at 3.25 Å", "Sn4": "5 Rh (1 at 2.65, 2 at 2.66 and 2 at 2.68 Å), 1 Pd at 2.78 Å and 2 Sn at 3.35 Å"}, "shortest_distances_of_other_pairs_Å": {"Pd–Pd": 3.94}, "lowest_mixture_of_other_formulas": [{"formula": "RhSn", "space_group": "Pnma", "share_of_atoms": 0.5, "formation_energy_eV_per_atom": -0.488, "structure_is_by_analogy": true}, {"formula": "RhPdSn2", "space_group": "Pmc2_1", "share_of_atoms": 0.5, "formation_energy_eV_per_atom": -0.511, "structure_is_by_analogy": true}], "energy_above_that_mixture_meV_per_atom": -2}, "notes_on_the_results": {"notes": ["The RhSn in the mixture lies 27 meV per atom below a measured form, which is in space group P2_13 (COD 1538742).", "The relaxed crystal is itself among the listed phases, one built by analogy with a form of Rh₃PdGe₄.", "No lower state came from starting with parallel spins."]}, "run_times": {"relaxation_and_ground_state": ["The learned potential PET-MAD, first guess at the structure, which DFT may not use (8 atoms): 10 s on 4 vCPUs (Intel Xeon).", "r²SCAN single point, 4 runs (8 atoms): from 16 s (60 k-points, spin-polarised) to 36 s (216 k-points, spin-polarised, light settings) on 4 vCPUs (AMD EPYC), summing to 97 s.", "r²SCAN single point (8 atoms, 600 k-points): 13 s on 16 vCPUs (AMD EPYC).", "r²SCAN relaxation (8 atoms, 240 k-points, 6 steps): 18 s on 16 vCPUs (AMD EPYC).", "r²SCAN single point with band energies (8 atoms, 280 k-points, bands at 400 k-points): 19 s on 16 vCPUs (AMD EPYC).", "r²SCAN single point with density of states (8 atoms, 128 k-points, 1,024-point k-mesh for the density of states): 11 s on 16 vCPUs (AMD EPYC).", "r²SCAN+SOC single point with density of states (8 atoms, 128 k-points, 1,024-point k-mesh for the density of states): 48 s on 16 vCPUs (AMD EPYC).", "Together these used 36 vCPU-minutes."]}}